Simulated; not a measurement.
{"material": "amorphous Y₀.₆Hf₀.₄O₁.₇ on monolayer MoS₂", "family": "amorphous insulators on monolayer channels", "design": {"channel": "MoS2", "host": "Y", "guest": "Hf", "share": 0.4, "nitrogen": 0}, "what": "one cell of amorphous Y₀.₆Hf₀.₄O₁.₇", "formula": "Hf15Y22O63", "method": "Quenched from the melt with the learned potential PET-MAD, which also gave the vibrations, and relaxed with its cell in r²SCAN (our DFT code). The gap with vibrations is from one snapshot, so its difference from the gap at rest is noisy. A gap is at Γ. It passes over one filled level for every 20 anions, and up to as many empty ones that are spread over fewer than ten atoms. The optical permittivity is from r²SCAN in VASP.", "check_against_measurements": {"summary": "This method failed its check, against 20 barriers for holes by photoemission on MoS₂ and WS₂ of one or more layers. A change of insulator was 1.31 eV off (root mean square), where 0.5 was allowed and predicting no change gives 1.28. The values were 1.0 eV off, and the worst, one each of TiO₂ and ZnO, 2.5 eV. Three changes of channel on silica were 0.95 eV off, against 0.57. Six conduction edges by internal photoemission were from 0.4 eV too low to 1.4 eV too high. These figures are from before hydrogen was tethered to the anions in the melt. The channel's gap, which the barrier for electrons subtracts, is unchecked, as are the density, the permittivity and the bonds.", "properties": {}}, "caveats": ["By our own rule, a cell is partly crystallised if its cations' strongest Bragg peak is over half a perfect crystal's. Glassy ones have 0.15 to 0.4 of it, and some lie between.", "The hybrid's gaps of these glasses can miss those of real films by about 2 eV either way. Silica's is 9.9 eV against a measured 8.9 (Afanas'ev and Stesmans, 2000)."], "quench_ps": 13.8, "partly_crystallised": false, "density_g_cm3": 6.726, "optical_permittivity_zz": 4.018, "gap_ev": {"r2scan": 4.445, "hse06": 5.444, "dielectric_dependent_pbe0": 6.178, "dielectric_dependent_pbe0_with_vibrations": 5.829}, "cations": {"Hf": {"anions_around": 5.933, "median_bond_angstrom": 2.103}, "Y": {"anions_around": 6.364, "median_bond_angstrom": 2.291}}, "largest_force_left_ev_angstrom": 0.039, "structure_from_learned_potential": {"lattice_angstrom": [[11.232, 0.0, 0.0], [0.0, 11.232, 0.0], [0.0, 0.0, 11.232]], "sites_fractional": [["O", 0.093, 0.9818, 0.9336], ["Hf", 0.9796, 0.6355, 0.2586], ["Y", 0.3069, 0.0968, 0.2246], ["O", 0.1247, 0.3027, 0.107], ["Hf", 0.4522, 0.8157, 0.114], ["O", 0.9282, 0.2372, 0.4245], ["O", 0.4722, 0.0924, 0.3124], ["Hf", 0.6366, 0.035, 0.2578], ["O", 0.6731, 0.1778, 0.8738], ["Y", 0.9211, 0.7813, 0.852], ["Y", 0.2703, 0.2849, 0.6978], ["O", 0.1309, 0.7238, 0.8736], ["O", 0.376, 0.5493, 0.5034], ["O", 0.9499, 0.2194, 0.9729], ["O", 0.6107, 0.858, 0.204], ["Y", 0.5829, 0.3529, 0.1677], ["O", 0.0939, 0.0416, 0.1741], ["O", 0.152, 0.6062, 0.6658], ["Y", 0.1142, 0.2084, 0.4362], ["O", 0.6604, 0.4654, 0.3251], ["O", 0.4989, 0.3375, 0.9735], ["Hf", 0.2252, 0.4348, 0.1719], ["O", 0.7891, 0.9114, 0.6107], ["O", 0.9527, 0.9407, 0.4337], ["O", 0.066, 0.3977, 0.7199], ["O", 0.559, 0.5487, 0.8346], ["O", 0.8153, 0.6898, 0.2231], ["O", 0.9629, 0.7783, 0.0475], ["O", 0.1089, 0.7747, 0.2492], ["Y", 0.9199, 0.3095, 0.7931], ["Y", 0.7833, 0.8384, 0.0873], ["Y", 0.538, 0.1538, 0.4912], ["O", 0.2082, 0.0239, 0.3887], ["O", 0.9107, 0.1308, 0.6909], ["O", 0.5855, 0.5328, 0.0792], ["O", 0.3751, 0.7197, 0.7327], ["Y", 0.5461, 0.7752, 0.8438], ["O", 0.347, 0.4599, 0.7731], ["Y", 0.8237, 0.091, 0.5007], ["O", 0.5063, 0.754, 0.4455], ["O", 0.9224, 0.4569, 0.2876], ["O", 0.1847, 0.1267, 0.5977], ["O", 0.6019, 0.6893, 0.6639], ["Y", 0.5874, 0.3142, 0.7546], ["Hf", 0.0774, 0.9341, 0.3107], ["O", 0.7385, 0.7176, 0.9263], ["Y", 0.7802, 0.1445, 0.0318], ["Y", 0.4758, 0.1279, 0.9466], ["Hf", 0.9034, 0.7865, 0.5485], ["O", 0.7645, 0.3488, 0.0826], ["Y", 0.1366, 0.5238, 0.8562], ["Y", 0.1448, 0.8307, 0.0433], ["O", 0.5973, 0.1499, 0.1168], ["Hf", 0.1238, 0.1481, 0.0037], ["O", 0.0234, 0.8501, 0.6845], ["O", 0.2529, 0.9425, 0.7239], ["Y", 0.3232, 0.6962, 0.383], ["Y", 0.7345, 0.0331, 0.7607], ["O", 0.7613, 0.4318, 0.7716], ["O", 0.2335, 0.8146, 0.5206], ["O", 0.2706, 0.4899, 0.0083], ["O", 0.8215, 0.9546, 0.9166], ["Y", 0.0457, 0.5038, 0.5502], ["Hf", 0.2034, 0.7678, 0.7078], ["O", 0.6785, 0.1803, 0.6208], ["O", 0.3055, 0.8983, 0.1602], ["Hf", 0.4478, 0.5682, 0.6663], ["O", 0.5854, 0.9185, 0.7243], ["Y", 0.7341, 0.5236, 0.9493], ["Hf", 0.7319, 0.5595, 0.6343], ["O", 0.4418, 0.6825, 0.2338], ["Hf", 0.2899, 0.9798, 0.5555], ["Hf", 0.3324, 0.3991, 0.4113], ["Hf", 0.4455, 0.5097, 0.966], ["O", 0.419, 0.7005, 0.9839], ["O", 0.7446, 0.71, 0.4875], ["O", 0.4595, 0.9821, 0.5419], ["O", 0.5836, 0.4563, 0.6108], ["Hf", 0.7993, 0.3696, 0.3821], ["O", 0.2368, 0.2717, 0.3048], ["O", 0.4008, 0.4077, 0.2374], ["Y", 0.9537, 0.3898, 0.0946], ["O", 0.302, 0.1361, 0.0377], ["O", 0.2139, 0.5289, 0.3306], ["O", 0.1813, 0.3687, 0.5154], ["O", 0.8411, 0.4549, 0.5323], ["Hf", 0.6074, 0.8503, 0.5557], ["O", 0.4017, 0.2826, 0.5256], ["O", 0.0767, 0.5443, 0.1365], ["O", 0.1497, 0.2018, 0.8366], ["O", 0.798, 0.0147, 0.1782], ["Y", 0.6293, 0.6628, 0.3128], ["O", 0.6677, 0.9849, 0.4302], ["O", 0.8771, 0.6628, 0.6868], ["Y", 0.077, 0.0397, 0.7456], ["O", 0.4318, 0.1983, 0.7673], ["O", 0.6957, 0.2121, 0.3558], ["O", 0.5186, 0.9258, 0.9803], ["O", 0.9928, 0.6673, 0.4383], ["O", 0.9458, 0.4824, 0.9253]]}, "structure_after_r2scan": {"lattice_angstrom": [[11.256, 0.277, -0.392], [0.277, 10.96, -0.189], [-0.392, -0.189, 11.312]], "sites_fractional": [["O", 0.0711, 0.9935, 0.9238], ["Hf", 0.0061, 0.6242, 0.2708], ["Y", 0.2855, 0.0558, 0.2447], ["O", 0.1545, 0.3042, 0.1284], ["Hf", 0.4559, 0.8016, 0.1104], ["O", 0.9301, 0.1736, 0.3753], ["O", 0.476, 0.0618, 0.2717], ["Hf", 0.6448, 0.0272, 0.249], ["O", 0.7178, 0.23, 0.8654], ["Y", 0.8795, 0.8067, 0.8156], ["Y", 0.2646, 0.303, 0.7158], ["O", 0.1989, 0.7559, 0.8984], ["O", 0.3642, 0.5669, 0.5112], ["O", 0.9573, 0.2283, 0.9821], ["O", 0.6307, 0.8424, 0.1846], ["Y", 0.5774, 0.3477, 0.1821], ["O", 0.0864, 0.0474, 0.1585], ["O", 0.1327, 0.6229, 0.7079], ["Y", 0.1129, 0.223, 0.4339], ["O", 0.6806, 0.4659, 0.3201], ["O", 0.4094, 0.3453, 0.0512], ["Hf", 0.2649, 0.4398, 0.1537], ["O", 0.7861, 0.9066, 0.6323], ["O", 0.9225, 0.9324, 0.4391], ["O", 0.0679, 0.4054, 0.7499], ["O", 0.561, 0.5123, 0.8182], ["O", 0.8362, 0.6523, 0.2061], ["O", 0.9732, 0.7459, 0.9741], ["O", 0.0169, 0.8132, 0.2195], ["Y", 0.9124, 0.3172, 0.8025], ["Y", 0.8181, 0.8108, 0.0884], ["Y", 0.5068, 0.1558, 0.4577], ["O", 0.1544, 0.0158, 0.3873], ["O", 0.8975, 0.1382, 0.688], ["O", 0.6014, 0.4748, 0.0455], ["O", 0.3917, 0.7341, 0.7304], ["Y", 0.5448, 0.8023, 0.8435], ["O", 0.3536, 0.4768, 0.7681], ["Y", 0.808, 0.0933, 0.5048], ["O", 0.5173, 0.7494, 0.4383], ["O", 0.966, 0.4409, 0.3057], ["O", 0.1717, 0.1443, 0.5979], ["O", 0.6164, 0.6938, 0.6681], ["Y", 0.5819, 0.3211, 0.7185], ["Hf", 0.9914, 0.986, 0.29], ["O", 0.7273, 0.7279, 0.9224], ["Y", 0.7946, 0.1443, 0.0338], ["Y", 0.449, 0.1366, 0.974], ["Hf", 0.9121, 0.7894, 0.5432], ["O", 0.8027, 0.309, 0.1649], ["Y", 0.0967, 0.5724, 0.8962], ["Y", 0.1275, 0.8512, 0.0487], ["O", 0.6131, 0.1474, 0.1041], ["Hf", 0.1285, 0.1498, 0.0055], ["O", 0.0247, 0.8558, 0.6855], ["O", 0.2508, 0.9555, 0.7162], ["Y", 0.3393, 0.7043, 0.3711], ["Y", 0.7192, 0.0584, 0.7589], ["O", 0.7677, 0.4449, 0.7435], ["O", 0.2415, 0.8055, 0.5195], ["O", 0.2669, 0.527, 0.0008], ["O", 0.7975, 0.9662, 0.9208], ["Y", 0.0352, 0.5113, 0.5853], ["Hf", 0.2155, 0.7744, 0.7272], ["O", 0.6502, 0.1691, 0.6035], ["O", 0.2992, 0.8515, 0.1833], ["Hf", 0.4607, 0.5777, 0.6645], ["O", 0.5736, 0.9382, 0.716], ["Y", 0.7289, 0.5304, 0.925], ["Hf", 0.7394, 0.5523, 0.6006], ["O", 0.4668, 0.6608, 0.2221], ["Hf", 0.2676, 0.9784, 0.5445], ["Hf", 0.3287, 0.4051, 0.4338], ["Hf", 0.4374, 0.4971, 0.945], ["O", 0.4598, 0.6817, 0.9773], ["O", 0.7516, 0.7114, 0.4804], ["O", 0.4344, 0.9876, 0.5129], ["O", 0.5871, 0.469, 0.5794], ["Hf", 0.8189, 0.3488, 0.3456], ["O", 0.29, 0.2178, 0.3719], ["O", 0.4125, 0.3902, 0.2809], ["Y", 0.9684, 0.3886, 0.109], ["O", 0.2943, 0.0934, 0.0604], ["O", 0.228, 0.5379, 0.3113], ["O", 0.1766, 0.3881, 0.5217], ["O", 0.8549, 0.4257, 0.5166], ["Hf", 0.6079, 0.8538, 0.5553], ["O", 0.4185, 0.3061, 0.5662], ["O", 0.0839, 0.5505, 0.1268], ["O", 0.1695, 0.1992, 0.848], ["O", 0.8251, 0.9996, 0.1888], ["Y", 0.6494, 0.6642, 0.3062], ["O", 0.661, 0.975, 0.4245], ["O", 0.8858, 0.6536, 0.6738], ["Y", 0.0766, 0.0508, 0.7401], ["O", 0.4416, 0.2323, 0.8097], ["O", 0.6836, 0.2003, 0.3508], ["O", 0.4876, 0.9303, 0.9858], ["O", 0.0087, 0.6648, 0.4484], ["O", 0.9208, 0.4753, 0.9418]]}, "run_times": ["r²SCAN and HSE06 on the channel in our DFT code, 2 runs (3 to 12 atoms): 8 to 30 s each on 16 vCPUs (AMD EPYC, Intel Xeon).", "melt, quench and vibrations of the glass with PET-MAD, 6 runs (100 atoms): 817 to 2,435 s each on 4 vCPUs (AMD EPYC, Intel Xeon).", "r²SCAN relaxation of the glass in our DFT code, 6 runs (100 atoms): 162 to 617 s each on 16 vCPUs (AMD EPYC, Intel Xeon).", "levels of the glass in our DFT code, once with HSE06 and twice with dielectric-dependent PBE0, 6 runs (100 atoms): 438 to 1,400 s each on 16 vCPUs (AMD EPYC, Intel Xeon).", "melt and quench of the film with PET-MAD, 16 runs (120 atoms): 1,309 to 3,450 s each on 4 vCPUs (AMD EPYC).", "relaxation of the sheet on the film with PET-MAD and D3, 16 runs (156 atoms): 370 to 601 s each on 4 vCPUs (AMD EPYC).", "r²SCAN+rVV10 relaxation of the stack in our DFT code, 16 runs (156 atoms): 68 to 135 s each on 16 vCPUs (AMD EPYC, Intel Xeon)."]}